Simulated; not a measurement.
{"formula": "GdIn3", "space_group": "Pm-3m", "property": "relaxed structure and ground state", "method": {"name": "PBE+D3", "program": "dft", "in_general": "The crystal is relaxed with density functional theory in a plane-wave PAW code, using PBE+D3, with spin. That is PBE, a GGA functional, with the D3(BJ) correction for dispersion forces. DFT starts from a learned potential's guess (PET-MAD or PET-OMat) where that lies near the starting structure, and from the starting structure too where the guess goes far. A few collinear magnetic orders are tried wherever a moment survives, and the relaxation keeps the starting symmetry unless such an order lowers it. All this is at 0 K, for perfectly ordered crystals, without zero-point energy, spin–orbit coupling or a Hubbard U."}, "values": {"volume_Å3_per_atom": 24.29, "density_g_per_cm3": 8.57, "formation_energy_eV_per_atom": -0.487, "band_gap_eV": 0.0, "magnetic_order": "antiferromagnetic", "net_spin_moment_μB_per_formula_unit": 0.0, "largest_atomic_spin_moment_μB": 7.02}, "structure": {"cell": {"a": 4.597}, "sites": [["Gd", "1a", 0, 0, 0], ["In", "3c", 0, 0.5, 0.5]], "relaxed_in": "PBE+D3", "starting_structure": "a calculated one from the Materials Project", "before_relaxation": {"space_group": "Pm-3m", "cell": {"a": 4.639}, "sites": [["Gd", "1a", 0, 0, 0], ["In", "3c", 0, 0.5, 0.5]]}}, "notes_on_the_results": {"notes": ["Relaxed GdIn₃: space group Pm-3m, 4 atoms in the primitive cell, 24.29 Å³ per atom, 8.57 g/cm³", "Neighbours: Gd has 12 In at 3.25 Å [cuboctahedron]. In has 4 Gd at 3.25 Å and 8 In at 3.25 Å [cuboctahedron].", "Formation energy: −0.487 eV per atom, from hcp Gd (space group P6_3/mmc, antiferromagnetic in PBE+D3, unlike the real metal) and fcc In (space group Fm-3m, not its usual form).", "Magnetism: antiferromagnetic, with no net moment. Spins are opposed in 1/3 of the Gd–Gd pairs at 4.60 Å and in 2/3 at 6.50 Å. The spins form alternating (100) layers, 4.6 Å apart. The moments within atomic spheres, whose radii are about 0.4 of each atom's shortest bond and so grow with it, are Gd ±7.02 μB.", "This is the lowest state found from four collinear starts. On the structure relaxed from parallel spins, rougher runs with fewer k-points give the states these energies in meV per Gd, by the share of Gd–Gd pairs that are opposed: this order (1/3 at 4.60 Å), −15.1; 2/3 at 4.60 Å, −13.8; parallel, 0; all at 4.60 Å, +5.4. With the full k-points, and relaxed only where that promised a gain, this state lies 11.6 meV per Gd below parallel spins. Relaxing this order promised next to no gain, so its structure is the one to which the parallel start relaxed.", "Band gap (PBE+D3): none, so it is a metal. The density of states at the Fermi level, averaged over about 0.1 eV, is 0.60 per eV per atom."]}, "run_times": {"this_calculation": ["PBE+D3 single point, 7 runs (spin-polarised): from 4 s (4 atoms, 5×5×5 k-mesh) to 17 s (8 atoms, 1,000 k-points) on 4 vCPUs (AMD EPYC), summing to 48 s.", "PBE+D3 relaxation, 2 runs (4 atoms, spin-polarised): 7 s (500 k-points, 5 steps) and 14 s (2,000 k-points, 4 steps) on 4 vCPUs (AMD EPYC).", "PBE+D3 single point with band energies (8 atoms, 1,000 k-points, bands at 121 k-points, spin-polarised): 34 s on 16 vCPUs (Intel Xeon).", "s-dftd3, D3 dispersion energies at several volumes (4 atoms): 1 s on 4 vCPUs (Intel Xeon).", "Together these used 14 vCPU-minutes."]}}